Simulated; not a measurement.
{"formula": "C6H7ClCoN2O3", "space_group": "P2_1/c", "property": "magnetic ground state among collinear orders", "method": {"name": "r²SCAN+rVV10", "program": "dft", "known_error": "On insulators without a U in our tests, it told rightly whether a magnet has a net moment or is an antiferromagnet in 124 of 135, missed measured ordered moments by 0.4 μB on average, and gave an order to 9 of 22 that really have none. Its competing phases and elements may have used any of our builds. Put on one zero, their energies agreed within 0.13 meV per atom in nine of ten, but about one magnetic run in fifty ended in another state."}, "notes": ["The moments are spins alone, and a site's is that within a sphere whose radius is about 0.4 of its atom's shortest bond.", "A label such as O2 counts that element's sites, in the structure's order.", "Without a U, the gap in r²SCAN+rVV10 of a compound with moments on an open d shell can be several times too narrow."], "caution": "Some of these results are doubtful; see the notes after them.", "values": {"magnetic_order": "antiferromagnetic", "kind_of_order_is_decided_in_this_method": true, "net_moment_μB_per_formula_unit": 0.0, "site_moments_μB": {"Co": [2.57, -2.57], "O2": [0.04, -0.04], "O3": [0.03, -0.03], "N1": [0.04, -0.04], "N2": [0.04, -0.04], "Cl": [0.05, -0.05]}, "list_of_orders": [{"order": "the ground state's order (spins opposed in none of the Co–Co pairs at 5.37 Å, none at 6.51 Å and all at 6.87 Å)", "energy_meV_per_magnetic_atom": -2.3}, {"order": "spins opposed in all of the Co–Co pairs at 5.37 Å, none at 6.51 Å and none at 6.87 Å", "energy_meV_per_magnetic_atom": -1.4}, {"order": "spins opposed in none of the Co–Co pairs at 5.37 Å, all at 6.51 Å and all at 6.87 Å", "energy_meV_per_magnetic_atom": -1.3}, {"order": "spins opposed in half of the Co–Co pairs at 5.37 Å, half at 6.51 Å and all at 6.87 Å", "energy_meV_per_magnetic_atom": -0.4}, {"order": "parallel spins", "energy_meV_per_magnetic_atom": 0}]}, "structure": {"cell": {"a": 7.282, "b": 9.943, "c": 12.873, "beta": 120.11}, "sites": [["Co", "4e", 0.1529, 0.2015, 0.2673], ["C", "4e", 0.1574, 0.5943, 0.7942], ["C", "4e", 0.1652, 0.6184, 0.1418], ["C", "4e", 0.2457, 0.6058, 0.4749], ["C", "4e", 0.2678, 0.6977, 0.8902], ["C", "4e", 0.4412, 0.6334, 0.5757], ["C", "4e", 0.468, 0.6747, 0.9877], ["O", "4e", 0.0529, 0.1353, 0.392], ["O", "4e", 0.0376, 0.115, 0.7775], ["O", "4e", 0.2628, 0.0055, 0.2949], ["N", "4e", 0.1567, 0.6919, 0.3827], ["N", "4e", 0.4467, 0.2434, 0.9177], ["H", "4e", 0.123, 0.1849, 0.4689], ["H", "4e", 0.1761, 0.5813, 0.0651], ["H", "4e", 0.1594, 0.5147, 0.4688], ["H", "4e", 0.2319, 0.5432, 0.2125], ["H", "4e", 0.2544, 0.7121, 0.1749], ["H", "4e", 0.4417, 0.0878, 0.5102], ["H", "4e", 0.4939, 0.0673, 0.847], ["Cl", "4e", 0.286, 0.2359, 0.1363]], "relaxed_in": "r²SCAN+rVV10", "starting_structure": "a measured one from the Crystallography Open Database"}, "ground_state": {"method": "r²SCAN+rVV10", "program": "dft", "energy_above_hull_meV_per_atom": 227}, "notes_on_the_results": {"notes": ["By their coarse meshes of k-points, the list's energies can be several meV off.", "Its volume ends 7% smaller than in the measured structure from which it began. The calculation leaves out thermal and zero-point expansion.", "Spins are parallel out to 6.51 Å, and opposed in all of the Co–Co pairs at 6.86 Å and in all at 6.95 Å. The spins form (100) layers 1.9 to 4.4 Å apart, two up and two down.", "This is the lowest state found from 14 collinear starts. The list's distances and energies, per Co, are from rougher runs with fewer k-points, on the structure relaxed from parallel spins. With the two compared states relaxed and with the full k-points, this state lies 2.3 meV per Co below parallel spins. The list leaves out further states, from −0.4 up."]}}